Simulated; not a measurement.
{"formula": "Li2ZnSnS4", "space_group": "Pc", "property": "Mössbauer parameters", "of": {"nucleus": "119Sn"}, "method": {"name": "r²SCAN", "program": "dft", "known_error": "In our tests its isomer shifts missed 27 measured ones by 0.12 mm/s on average, and its splittings were typically a quarter off, and too large for tin(II)."}, "notes": ["The parameters are for atoms at rest. Velocities are for the γ ray of 23.87 keV. The splitting has the sign of eQVzz, for the excited level's tabulated quadrupole moment Q of −132 mb (Stone, IAEA, INDC(NDS)-0833, 2021).", "The isomer shift is against CaSnO₃ or SnO₂, from the density at the nucleus by a straight line that is fitted to the measured shifts of 27 sites. How well it ranks similar crystals hasn't been tested.", "Spin–orbit coupling is left out, which can move the gradients at and beside Sn. In our tests it moved some heavy elements' by next to nothing, and Bi's in Bi₂Se₃ by over half.", "Where the asymmetry is near 1, the signs and Vzz's axis say little.", "The remaining notes are on the crystal's structure and ground state.", "The gap in r²SCAN is typically 20 to 30% too narrow, by our tests."], "values": {"sites": {"Sn": {"isomer_shift_mm_per_s": 1.29, "quadrupole_splitting_mm_per_s": -0.07, "Vzz_1e21_V_per_m2": 0.81, "asymmetry": 0.84, "Vzz_axis": "towards a neighbouring S"}}}, "structure": {"cell": {"a": 6.393, "b": 6.734, "c": 10.211, "beta": 128.72}, "sites": [["Li", "2a", 0, 0.1633, 0], ["Li", "2a", 0.253, 0.3346, 0.7535], ["Zn", "2a", 0.7475, 0.3263, 0.2506], ["Sn", "2a", 0.4989, 0.1724, 0.5024], ["S", "2a", 0.116, 0.1799, 0.4964], ["S", "2a", 0.3832, 0.3271, 0.2529], ["S", "2a", 0.6262, 0.1657, 0.0087], ["S", "2a", 0.866, 0.3446, 0.7487]], "relaxed_in": "r²SCAN", "starting_structure": "a calculated one from the Materials Project"}, "ground_state": {"method": "r²SCAN", "program": "dft", "energy_above_hull_meV_per_atom": 0, "magnetic_order": "none"}, "notes_on_the_results": {"notes": ["By Löwdin's projections, Sn's valence shell holds 1.15 s and 1.95 p electrons, of which the p orbital along the axis of Vzz holds 0.65 electrons, and the two across it 0.65 each on average. These counts move charge from anions to cations, so they compare only between sites with like neighbours, and to about 0.03 electron. In our tests an imbalance of under 0.2 electron followed the gradient poorly. In a few test crystals an s electron was worth about +3.6 mm/s of shift, and a p electron −0.4."]}, "run_times": {"this_property": ["r²SCAN single point with electric field gradients (16 atoms, 120 k-points): 8 s on 16 vCPUs (AMD EPYC).", "r²SCAN single point (16 atoms, 120 k-points): 11 s on 16 vCPUs (AMD EPYC).", "Together these used 5.1 vCPU-minutes."]}}